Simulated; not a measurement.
{"material": "amorphous Ta₆₃Hf₃₇ oxide", "family": "amorphous high-κ oxides", "design": {"base": "Hf", "second": "Ta", "second_percent": 63, "third": null, "third_percent": 0, "fourth": null, "fourth_percent": 0, "nitrogen": 0}, "nominal_atomic_percent": {"Hf": 11.16, "O": 69.83, "Ta": 19.0}, "method": "One cell of this glass, which learned potentials quenched from the melt and DFT then relaxed. One cell's values scatter about the glass's. Springs kept the hot anions from pairing. So fast a quench leaves more disorder than a real glass has, and the composition may really crystallise or unmix. VASP then calculated the cells in r²SCAN+rVV10 at one k-point, without spin. A cell counts as relaxed if no force is over 0.15 eV/Å. A learned potential proposes how the ions follow a strain or a field, and directions in which it slides are pinned. That can leave one cell's modulus a fifth too high. The moduli are Voigt's averages, an upper bound. Neighbours are counted within 1.32 times the cation's usual distance to its three nearest anions, and their means are over the cations. The mean bond length averages each kind of bond's median. The formation energy is from the elements' crystals and molecules, whose runs had their own cutoff and k-meshes, with no correction. The electrons' responses are plain r²SCAN's. The spectrum is of independent electrons on a finer mesh, with the empty bands raised by HSE06's shift. Tauc's line is fitted where α is 30,000 to 200,000 per cm, and no gap is given where it ends well below the cells' lowest transitions. The index is at 633 nm, from ε∞ in a finite field, with that spectrum's dispersion.", "check_against_measurements": {"summary": "Against measurements on dense films and bulk glasses of oxides and oxynitrides, this method's mean error, and its root-mean-square error in a change, were: density 1% low and 5% (45 cases); Young's modulus 18% low and 21% (29 cases); index 1% high and 3% (34 cases); dielectric constant κ 3% low and 37% (76 cases); Tauc gap 13% low and 23% (31 cases, and 1 with no value). Over amorphous materials of all sorts, they were 1% high and 2% for 50 bond lengths, and 1% high and 13% for 53 coordination numbers. No formation energy or thermal conductivity was compared.", "properties": {"density": {"bar": "met", "least_change_taken_as_resolved": "12%"}, "Young's modulus": {"bar": "missed, with an error in a change of 21% (23% among films), against a bar of 11% and 64% for predicting no change", "least_change_taken_as_resolved": "26%"}, "refractive index": {"bar": "missed, with an error in a change of 4.1% among films, against a bar of 3.5% and 19% for predicting no change", "least_change_taken_as_resolved": "7%"}, "dielectric constant κ": {"bar": "missed, with an error in a change of 37% (45% among films), against a bar of 15% and 90% for predicting no change", "least_change_taken_as_resolved": "57%"}, "Tauc gap": {"bar": "missed, with an error in a change of 23%, against a bar of 9% and 39% for predicting no change", "least_change_taken_as_resolved": "26%"}, "mean bond length": {"bar": "missed, with an error in a change of 2.7% among films, against a bar of 2% and 22% for predicting no change", "least_change_taken_as_resolved": "4%"}, "mean coordination number": {"bar": "missed, with an error in a change of 13% (15% among films), against a bar of 10% and 69% for predicting no change", "least_change_taken_as_resolved": "17%"}}}, "atoms_in_the_cell": {"Hf": 11, "O": 72, "Ta": 20}, "density_g_per_cm3": 7.39, "youngs_modulus_gpa": 69.941, "mean_coordination": 5.355, "mean_bond_length_angstrom": 1.967, "formation_energy_ev_per_atom": -3.216, "static_dielectric_constant": 15.158, "refractive_index": 1.996, "tauc_gap_ev": 5.1, "bulk_modulus_gpa": 45.208, "shear_modulus_gpa": 28.153, "electronic_dielectric_constant": 3.845, "hse06_gap_between_levels_at_gamma_ev": 4.954, "failures": [], "structure_from_the_learned_potential": {"cubic_cell_side_angstrom": 11.562, "positions_angstrom": {"Hf": [[8.688, 11.203, 10.948], [0.605, 5.271, 3.981], [9.767, 7.715, 0.439], [7.199, 7.224, 2.3], [8.443, 4.002, 3.931], [10.901, 6.716, 7.443], [5.164, 1.884, 3.206], [4.449, 2.163, 7.305], [5.511, 10.669, 1.204], [9.801, 0.496, 4.841], [5.665, 7.906, 7.134]], "O": [[1.785, 10.935, 0.576], [8.801, 0.337, 6.633], [2.534, 10.487, 9.381], [3.301, 4.644, 1.362], [9.351, 7.512, 8.486], [7.38, 4.015, 5.62], [0.1, 11.538, 5.209], [7.528, 5.244, 9.321], [6.34, 8.153, 9.044], [3.185, 2.025, 0.146], [7.386, 7.724, 4.359], [5.265, 4.058, 3.222], [1.06, 1.303, 10.165], [0.811, 4.259, 2.344], [5.14, 9.218, 5.647], [0.377, 5.445, 6.173], [2.272, 9.881, 6.785], [2.651, 7.89, 10.23], [3.071, 2.458, 2.992], [4.498, 7.034, 3.985], [2.541, 1.301, 6.41], [10.236, 4.868, 4.41], [7.229, 2.244, 3.263], [7.336, 10.701, 0.704], [6.501, 6.2, 6.922], [7.526, 4.049, 0.416], [8.962, 9.045, 10.662], [9.344, 3.264, 2.272], [10.169, 0.562, 2.858], [0.478, 10.109, 2.736], [4.537, 2.121, 5.112], [9.003, 8.08, 2.135], [8.87, 1.385, 0.329], [9.542, 0.753, 9.342], [0.736, 7.22, 3.53], [0.037, 5.655, 9.082], [3.256, 3.755, 6.638], [5.338, 6.427, 1.483], [8.203, 2.748, 7.954], [4.815, 9.007, 0.164], [5.899, 1.727, 1.098], [3.977, 1.609, 9.211], [0.135, 8.152, 0.873], [2.774, 7.366, 1.502], [8.934, 10.259, 4.494], [10.506, 10.881, 0.232], [6.773, 1.289, 9.966], [9.69, 2.525, 5.22], [9.562, 4.958, 7.152], [4.491, 11.528, 11.224], [5.006, 6.31, 10.475], [5.393, 3.775, 10.725], [6.055, 0.915, 7.238], [0.861, 3.245, 5.0], [7.66, 6.812, 0.232], [0.749, 1.679, 1.434], [5.893, 8.986, 2.528], [7.658, 5.479, 2.959], [10.287, 5.811, 0.148], [2.896, 9.298, 3.334], [11.436, 2.709, 7.56], [2.746, 4.951, 4.155], [3.782, 7.828, 7.743], [7.62, 8.948, 6.952], [10.121, 7.761, 5.818], [0.234, 0.066, 8.016], [0.724, 8.07, 8.046], [1.333, 4.088, 11.286], [4.981, 11.458, 2.978], [5.675, 3.636, 7.813], [10.468, 3.15, 10.111], [7.812, 10.65, 9.036]], "Ta": [[2.016, 3.13, 1.342], [4.599, 8.872, 3.908], [4.232, 5.438, 2.748], [10.739, 3.833, 6.183], [1.323, 8.44, 2.301], [7.726, 0.951, 8.034], [6.647, 5.375, 10.896], [2.769, 3.17, 4.983], [3.946, 7.449, 11.527], [11.145, 1.638, 9.094], [7.927, 2.518, 1.38], [8.063, 8.758, 8.958], [11.309, 4.727, 10.612], [1.349, 11.457, 6.578], [2.596, 0.249, 10.777], [2.367, 8.761, 8.503], [5.194, 1.951, 10.741], [11.471, 11.553, 1.659], [8.588, 8.667, 5.328], [7.27, 4.464, 7.409]]}}, "structure_relaxed_by_dft": {"cubic_cell_side_angstrom": 11.48, "positions_angstrom": {"Hf": [[8.654, 11.122, 10.85], [0.591, 5.276, 3.928], [9.685, 7.662, 0.458], [7.137, 7.184, 2.312], [8.349, 3.959, 3.933], [10.797, 6.707, 7.379], [5.138, 1.808, 3.225], [4.445, 2.182, 7.254], [5.523, 10.614, 1.185], [9.633, 0.516, 4.748], [5.607, 7.84, 6.992]], "O": [[1.8, 10.707, 0.611], [8.738, 0.292, 6.57], [2.538, 10.425, 9.277], [3.321, 4.596, 1.411], [9.249, 7.432, 8.453], [7.296, 3.929, 5.625], [0.015, 0.013, 5.121], [7.495, 5.171, 9.343], [6.18, 8.121, 8.921], [3.178, 1.95, 0.168], [7.257, 7.651, 4.39], [5.192, 3.996, 3.332], [1.03, 1.247, 10.162], [0.782, 4.234, 2.29], [5.1, 9.272, 5.602], [0.366, 5.447, 6.108], [2.24, 9.854, 6.662], [2.659, 7.854, 10.101], [3.077, 2.413, 2.996], [4.525, 7.124, 3.875], [2.466, 1.401, 6.326], [10.139, 4.849, 4.369], [7.195, 2.139, 3.302], [7.367, 10.715, 0.784], [6.497, 6.139, 6.899], [7.427, 3.943, 0.507], [8.817, 8.968, 10.619], [9.276, 3.221, 2.281], [9.967, 0.569, 2.75], [0.383, 10.044, 2.758], [4.527, 2.015, 5.111], [8.975, 7.982, 2.201], [8.949, 1.409, 0.259], [9.488, 0.723, 9.243], [0.726, 7.209, 3.46], [0.062, 5.643, 9.0], [3.367, 3.821, 6.52], [5.335, 6.324, 1.414], [8.214, 2.711, 7.929], [4.855, 8.94, 0.135], [5.836, 1.589, 1.144], [3.934, 1.601, 9.138], [0.139, 8.125, 0.807], [2.777, 7.317, 1.464], [8.722, 10.234, 4.375], [10.47, 10.745, 0.177], [6.758, 1.268, 9.933], [9.617, 2.516, 5.185], [9.475, 4.942, 7.108], [4.476, 11.401, 11.106], [4.976, 6.239, 10.345], [5.306, 3.729, 10.75], [6.004, 0.892, 7.2], [0.861, 3.258, 4.954], [7.637, 6.752, 0.267], [0.806, 1.621, 1.496], [5.927, 8.948, 2.455], [7.51, 5.42, 2.992], [10.238, 5.762, 0.186], [2.856, 9.304, 3.272], [11.401, 2.716, 7.515], [2.705, 4.968, 4.102], [3.713, 7.739, 7.566], [7.57, 8.89, 6.895], [10.066, 7.772, 5.768], [0.254, 0.083, 7.945], [0.67, 8.076, 7.984], [1.386, 4.032, 11.168], [4.927, 11.234, 3.054], [5.681, 3.587, 7.877], [10.399, 3.158, 10.036], [7.738, 10.564, 8.974]], "Ta": [[2.022, 3.129, 1.32], [4.6, 9.028, 3.836], [4.241, 5.438, 2.802], [10.681, 3.82, 6.135], [1.325, 8.438, 2.237], [7.684, 0.926, 7.984], [6.573, 5.305, 10.907], [2.774, 3.143, 4.931], [3.943, 7.396, 11.407], [11.079, 1.636, 9.04], [7.911, 2.39, 1.389], [7.934, 8.667, 8.9], [11.265, 4.72, 10.538], [1.306, 11.427, 6.461], [2.562, 0.18, 10.738], [2.349, 8.716, 8.37], [5.132, 1.905, 10.661], [11.346, 11.466, 1.648], [8.511, 8.639, 5.254], [7.272, 4.432, 7.411]]}}, "run_times": ["melt and quench on the learned potential PET-MAD-S 1.6 (with VASP's single points, to correct its pressure), 5 runs (96 to 103 atoms): 3,017 to 7,471 s each on 4 vCPUs (AMD EPYC, Intel Xeon).", "r²SCAN+rVV10 relaxation in VASP, 6 runs (96 to 103 atoms): 338 to 2,321 s each on 16 vCPUs (AMD EPYC, Intel Xeon).", "r²SCAN response to a field in VASP, 4 runs (96 to 103 atoms): 864 to 2,999 s each on 16 vCPUs (AMD EPYC, Intel Xeon).", "r²SCAN+rVV10 force constants in VASP, 4 runs (96 to 103 atoms): 497 to 712 s each on 16 vCPUs (AMD EPYC, Intel Xeon).", "r²SCAN+rVV10 elastic constants in VASP, 6 runs (96 to 103 atoms): 759 to 1,683 s each on 16 vCPUs (AMD EPYC, Intel Xeon).", "HSE06 levels in VASP, 4 runs (96 to 103 atoms): 157 to 416 s each on 16 vCPUs (AMD EPYC, Intel Xeon).", "r²SCAN optical spectrum in VASP, 4 runs (96 to 103 atoms): 509 to 1,037 s each on 16 vCPUs (AMD EPYC, Intel Xeon).", "melt and quench on the learned potential PET-MAD-S 1.6 (103 atoms): 3,947 s on 4 vCPUs (Intel Xeon)."]}